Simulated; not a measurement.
{"formula": "Ti3Zn2Ga2", "space_group": "Cmmm", "property": "plasma frequency and Fermi velocity", "method": {"name": "r²SCAN", "program": "The DFT code and BoltzTraP2 26.3.1", "known_error": "In our tests on 28 metals, its plasma frequencies missed the measured ones by 13% in the median and were mostly too high, most of all in the magnets Fe and FeSn, at 1.7 and 2.6 times the measured."}, "notes": ["BoltzTraP2 interpolated the bands from 1920 irreducible k-points. The sums over the Fermi surface are at 300 K, without spin–orbit coupling, averaged over magnetic domains. The plasma frequency is Drude's, unscreened. All electrons are taken to have one mean free path λ, which isn't calculated. Correlations that make electrons heavier are left out.", "These are the figures of the magnetic order that is given, and can change much with that order.", "The remaining notes are on the crystal's structure and ground state.", "r²SCAN can give a metal moments that are too large, or that the real one lacks, and can choose the wrong order."], "structure": {"cell": {"a": 4.093, "b": 18.339, "c": 2.839}, "sites": [["Ti", "2a", 0, 0, 0], ["Ti", "4i", 0, 0.1505, 0], ["Zn", "4j", 0, 0.2844, 0.5], ["Ga", "4j", 0, 0.4241, 0.5]], "relaxed_in": "r²SCAN", "starting_structure": "a calculated one from the Alexandria database"}, "values": {"plasma_frequency_eV": 2.46, "rms_fermi_velocity_1e5_m_per_s": 2.66, "resistivity_times_mean_free_path_1e-16_ohm_m2": 23.3, "lowest_plasma_frequency_eV": 1.91, "highest_plasma_frequency_eV": 3.22, "resistivity_times_mean_free_path_along_best_axis_1e-16_ohm_m2": 14.2, "resistivity_times_mean_free_path_along_worst_axis_1e-16_ohm_m2": 36.4}, "ground_state": {"method": "r²SCAN", "program": "dft", "energy_above_hull_meV_per_atom": 35, "magnetic_order": "antiferromagnetic"}, "notes_on_the_results": {"notes": ["The plasma frequency is 3.22 eV along c, 2.03 along a and 1.91 along b, with a root mean square of 2.46. On their own k-mesh, these sums have 0.50 states per eV and atom at the Fermi level.", "The resistivity times λ is 14.2 × 10⁻¹⁶ Ω m² along c, 32.0 along a and 36.4 along b, with a harmonic mean of 23.3."]}, "run_times": {"this_property": ["r²SCAN single point with band energies, 9 runs (14 atoms, 440 k-points, spin-polarised): from 45 s (bands at 96 k-points) to 86 s (bands at 700 k-points) on 16 vCPUs (AMD EPYC), summing to 10 min.", "BoltzTraP2, band interpolation and Boltzmann transport, 4 runs (14 atoms, 18 bands): from 4 s (96 irreducible k-points) to 21 s (1,920 irreducible k-points) on 4 vCPUs (AMD EPYC), summing to 36 s.", "Together these used 2.8 vCPU-hours."]}}